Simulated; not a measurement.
{"formula": "SrFeAuP", "space_group": "P4/nmm", "property": "magnetic ordering temperature, exchange couplings and magnons", "method": {"name": "r²SCAN linear response, with a classical Monte Carlo", "program": "The DFT code and UppASD 6.0.2"}, "notes": ["The spins are turned slightly, with all the electrons free to relax, and the energy is mapped on E = −Σ J e·e over pairs of unit vectors, so a positive J favours parallel spins.", "The Curie–Weiss temperature is much rougher than an ordering temperature, and can have the wrong sign where couplings compete.", "A coupling's neighbours are the number of such pairs that an atom of its first site has, on average.", "The values leave out spin–orbit coupling.", "The remaining notes are on the crystal's structure and ground state.", "r²SCAN puts the magnetic metals Cr, Fe and Co too low in energy beside many of their compounds, so one that has been made can seem unstable, most of all where that element is among its competing phases.", "In square sheets of Fe in tetrahedra, r²SCAN gives moments that are too large, and often a gap. Real crystals with such sheets are mostly metals, with smaller moments or, as in FeSe and LiFeAs, no magnetic order.", "r²SCAN can give a metal moments that are too large, or that the real one lacks, and can choose the wrong order."], "caution": "Some of these results are doubtful; see the notes after them.", "values": {"neel_temperature_K": 277, "mean_field_temperature_K": 618, "curie_weiss_temperature_K": -1080, "model_keeps_the_order": true, "magnon_bandwidth_meV": 355, "fastest_magnon_speed_km_per_s": 110, "slowest_magnon_speed_km_per_s": 17, "mean_spins_with_what_they_induce_μB": {"Fe": 2.61}, "chief_couplings": [{"pair": "Fe–Fe", "distance_Å": 2.75, "neighbours": 2, "spins": "opposed", "J_meV": -87.4}, {"pair": "Fe–Fe", "distance_Å": 2.75, "neighbours": 2, "spins": "parallel", "J_meV": 28.5}, {"pair": "Fe–Fe", "distance_Å": 3.88, "neighbours": 4, "spins": "opposed", "J_meV": -38.6}, {"pair": "Fe–Fe", "distance_Å": 5.49, "neighbours": 2, "spins": "parallel", "J_meV": -6.4}, {"pair": "Fe–Fe", "distance_Å": 5.49, "neighbours": 2, "spins": "parallel", "J_meV": 4.1}, {"pair": "Fe–Fe", "distance_Å": 6.14, "neighbours": 4, "spins": "opposed", "J_meV": -2.2}, {"pair": "Fe–Fe", "distance_Å": 6.14, "neighbours": 4, "spins": "parallel", "J_meV": 1.0}, {"pair": "Fe–Fe", "distance_Å": 12.19, "neighbours": 4, "spins": "parallel", "J_meV": -0.4}, {"pair": "Fe–Fe", "distance_Å": 12.19, "neighbours": 4, "spins": "parallel", "J_meV": -0.26}]}, "structure": {"origin_choice": 2, "cell": {"a": 3.883, "c": 10.886}, "sites": [["Sr", "2c", 0.25, 0.25, 0.2604], ["Fe", "2a", 0.75, 0.25, 0], ["Au", "2b", 0.75, 0.25, 0.5], ["P", "2c", 0.25, 0.25, 0.8837]], "relaxed_in": "r²SCAN", "starting_structure": "a calculated one from the Alexandria database"}, "ground_state": {"method": "r²SCAN", "program": "dft", "energy_above_hull_meV_per_atom": 57, "magnetic_order": "antiferromagnetic"}, "notes_on_the_results": {"notes": ["In this calculation it is a metal.", "All of one atom's couplings add up to: Fe +404 meV. In such a sum each counts as positive where it favours this order. The model fades them out between 12 and 24 Å, and each sum is of the faded ones, though the chief couplings are given whole. Pairs that the crystal's symmetry relates have different couplings in this order, which no Heisenberg model on a rigid lattice would give. One cause may be that the order strains the cell, so that the pairs' lengths differ from those listed by up to 0.04 Å. The couplings are therefore averaged for all but the magnons, and then add up to: Fe +160 meV. In the model, parallel spins lie 220 meV per spin above this order, with the structure held.", "In the model this order is stable against every small turn, so no spiral, canting or other order lies lower.", "In one direction its order has next to no stiffness, since its layers or chains are hardly coupled or since couplings cancel, and a lone layer or chain of such spins never quite orders. So the Monte Carlo's figure is only an estimate: the temperature at which the order spreads across the finite sample that was simulated, or across one of its layers. Whether and where the real crystal orders would depend on its anisotropy and on quantum fluctuations, which are left out. Couplings that oppose this order cancel 34% of those that favour it. The Monte Carlo's figure is sensitive to errors in that share.", "The magnons are from linear spin-wave theory without anisotropy. The higher magnons would be broadened by the electrons' spin flips.", "The response is on a k-mesh of 405 points, with a smearing of 0.1 eV.", "A metal's distant couplings converge slowly. In our test on 142 metals of up to 16 atoms, by the force theorem, a k-mesh 1.5 times as fine, with the couplings faded out by 36 Å, changed the mean-field temperature by a median 1%. It changed those stiffnesses and magnon speeds that we would give as values by a median 3%, and one in ten by over 14%, and it reversed the order's stability against small turns in 9 of the metals.", "The remaining notes are on the crystal's structure and ground state.", "In its magnetic order, a distortion strains the crystal by up to 0.8%, which is averaged out in the structure that is given."]}, "run_times": {"this_property": ["r²SCAN single point (16 atoms, 48 k-points, spin-polarised, light settings): 11 s on 4 vCPUs (Intel Xeon).", "r²SCAN single point with exchange couplings (16 atoms, 405 k-points, spin-polarised): 7.8 min on 16 vCPUs (Intel Xeon).", "UppASD, classical Heisenberg Monte Carlo temperature scan with the model's ground state and spin waves (4 spins and 1,400 couplings per cell, supercells of some thousands of spins): 8.9 min on 2 vCPUs (AMD EPYC).", "Together these used 2.4 vCPU-hours."]}}